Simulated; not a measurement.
{"material": "Al₀.₃₇₅Ga₀.₆₂₅N/GaN on ZnO(0001)", "family": "junctions of wurtzite nitrides and oxides", "design": {"substrate": "ZnO", "face": "0001", "first": "Al0.375Ga0.625N", "second": "GaN"}, "junction": "Al₀.₃₇₅Ga₀.₆₂₅N/GaN on ZnO(0001)", "substrate": "ZnO", "face": "0001", "method": "VASP. Each layer is strained to the substrate's lattice and relaxed in r²SCAN+rVV10. Its band edges are HSE06's, plus the shift that spin–orbit coupling gives the valence edge in r²SCAN. A superlattice of the two, relaxed in r²SCAN, lines them up. An alloy's conduction edge is the centre of its lowest unfolded valley.", "check_against_measurements": {"summary": "Against ten measured wurtzite junctions, all with GaN or ZnO as one side, changes in the barrier for holes were worse than predicting none. That comes from ScAlN on GaN, which missed a second-hand value (Jin et al., 2020, as quoted by Lonergan et al., 2026) by 0.79 eV. Our DFT code gives the same barrier within 0.01, and the cause is unchecked. Scandium was left out of these rules after that was seen. The other nine missed by 0.07 on average, where their measured barriers average only 0.11 and none is over 0.25, so they miss the bar too. Of four barriers for electrons, two came out at about half the measured value, and one at over twice it. Larger barriers are unchecked, and the gaps weren't scored.", "properties": {"barrier for electrons": {"bar": "missed, with only four measured junctions against the six needed, which were 0.18 eV off on barriers that average 0.33", "least_change_taken_as_resolved": "0.35 eV"}, "barrier for holes": {"bar": "missed, with an error in a change of 0.25 eV, or 0.09 without one junction with scandium, where predicting no change has 0.17 and the bar is half of that", "least_change_taken_as_resolved": "0.35 eV"}}, "failed": {"barrier for holes, counting one junction with scandium, which was then left out of the family": "an error in a change of 0.25 eV, against a bar of 0.09 and 0.17 for predicting no change"}}, "limits": "The atoms are at rest and the interfaces abrupt. Each layer is taken as coherent and uniform, whether or not it could be grown so. This method's gaps are mostly too small, by up to about 0.3 eV in cubic III–V compounds, 0.5 in cubic II–VI ones and 0.9 in ZnO, so it can close a narrow gap that is really open. On this polar face the layers' polarisation gives them fields. The barriers are the steps at the interfaces, without those. An alloy's small cell can split its top valence bands without any strain, which lifts its valence edge. The small cell also mixes the valleys, so the conduction edge can lie 0.3 eV above the cell's lowest level, and is then uncertain by about 0.1. The line-up is the mean over two cuts of the alloy's cell, of which the first is shown.", "definition": "A barrier is the step in energy that a carrier meets in passing from the first layer into the second, as the mean of the superlattice's two interfaces. For electrons it is the second layer's conduction edge less the first's, and for holes the first layer's valence edge less the second's.", "barriers_eV": {"HSE06": {"electrons": -0.419, "holes": -0.179}, "HSE06 with spin–orbit coupling": {"electrons": -0.419, "holes": -0.179}}, "alignment_as_calculated": "of type I, with both carriers in the second layer, though its smaller barrier is near enough to zero for the method's error to change the type", "fields_along_0001_in_the_superlattices_layers_MV_per_cm": [1.9, -1.4], "first_layer": {"material": "Al0.375Ga0.625N", "cell": "one special quasirandom structure of 32 atoms", "unstrained_a_by_Vegards_law_A": 3.152, "mean_strain_in_plane_percent": 2.41, "strain_along_growth_axis_percent": -1.07, "mean_tensile_stress_in_plane_GPa": 10.5, "mean_bond_lengths_A": {"Al–N": 1.919, "Ga–N": 1.968}, "band_gap_eV": {"HSE06": 3.633, "HSE06 with spin–orbit coupling": 3.634}, "HSE06_valleys_above_conduction_edge_eV": {"Γ": [0.0], "U": [1.89, 1.9, 1.89], "M": [2.42, 2.42, 2.43], "K": [2.73]}, "r2SCAN_splitting_of_top_two_valence_bands_by_strain_and_the_cells_low_symmetry_eV": 0.227, "structure_before_relaxing": {"cell_A": [[6.456, 0.0, 0.0], [-3.228, 5.591, 0.0], [0.0, 0.0, 10.059]], "symbols": ["Al", "N", "Ga", "N", "Ga", "N", "Al", "N", "Ga", "N", "Al", "N", "Ga", "N", "Ga", "N", "Ga", "N", "Ga", "N", "Ga", "N", "Al", "N", "Ga", "N", "Ga", "N", "Al", "N", "Al", "N"], "positions_A": [[0.0, 1.864, 1.257], [0.0, 1.864, 3.143], [1.614, 0.932, 3.772], [1.614, 0.932, 0.629], [0.0, 1.864, 6.287], [0.0, 1.864, 8.173], [1.614, 0.932, 8.802], [1.614, 0.932, 5.658], [-1.614, 4.659, 1.257], [-1.614, 4.659, 3.143], [0.0, 3.727, 3.772], [0.0, 3.727, 0.629], [-1.614, 4.659, 6.287], [-1.614, 4.659, 8.173], [0.0, 3.727, 8.802], [0.0, 3.727, 5.658], [3.228, 1.864, 1.257], [3.228, 1.864, 3.143], [4.842, 0.932, 3.772], [4.842, 0.932, 0.629], [3.228, 1.864, 6.287], [3.228, 1.864, 8.173], [4.842, 0.932, 8.802], [4.842, 0.932, 5.658], [1.614, 4.659, 1.257], [1.614, 4.659, 3.143], [3.228, 3.727, 3.772], [3.228, 3.727, 0.629], [1.614, 4.659, 6.287], [1.614, 4.659, 8.173], [3.228, 3.727, 8.802], [3.228, 3.727, 5.658]]}, "structure_after_relaxing": {"cell_A": [[6.456, 0.0, 0.0], [-3.228, 5.591, 0.0], [0.0, 0.0, 10.095]], "symbols": ["Al", "N", "Ga", "N", "Ga", "N", "Al", "N", "Ga", "N", "Al", "N", "Ga", "N", "Ga", "N", "Ga", "N", "Ga", "N", "Ga", "N", "Al", "N", "Ga", "N", "Ga", "N", "Al", "N", "Al", "N"], "positions_A": [[-0.002, 1.861, 1.23], [-0.004, 1.904, 3.139], [1.61, 0.936, 3.751], [1.575, 0.951, 0.626], [-0.001, 1.867, 6.299], [0.001, 1.823, 8.255], [1.611, 0.933, 8.82], [1.615, 0.935, 5.703], [-1.617, 4.659, 1.23], [-1.581, 4.637, 3.193], [0.002, 3.722, 3.762], [0.002, 3.687, 0.666], [-1.609, 4.658, 6.297], [-1.645, 4.681, 8.259], [0.005, 3.727, 8.811], [0.037, 3.745, 5.676], [3.23, 1.865, 1.206], [3.231, 1.866, 3.162], [4.846, 0.932, 3.763], [4.881, 0.948, 0.617], [3.229, 1.862, 6.318], [3.228, 1.86, 8.288], [4.846, 0.927, 8.809], [4.842, 0.893, 5.724], [1.616, 4.661, 1.231], [1.58, 4.64, 3.188], [3.225, 3.728, 3.774], [3.225, 3.733, 0.595], [1.61, 4.658, 6.299], [1.645, 4.681, 8.206], [3.223, 3.732, 8.796], [3.193, 3.744, 5.734]]}}, "second_layer": {"material": "GaN", "cell": "four atoms", "unstrained_a_by_Vegards_law_A": 3.182, "mean_strain_in_plane_percent": 1.45, "strain_along_growth_axis_percent": -0.68, "mean_tensile_stress_in_plane_GPa": 6.2, "mean_bond_lengths_A": {"Ga–N": 1.961}, "band_gap_eV": {"HSE06": 3.035, "HSE06 with spin–orbit coupling": 3.036}, "HSE06_valleys_above_conduction_edge_eV": {"Γ": [0.0], "U": [2.31, 2.31, 2.31], "M": [3.06, 3.06, 3.06], "K": [3.4]}, "r2SCAN_splitting_of_top_two_valence_bands_eV": 0.08, "structure_before_relaxing": {"cell_A": [[3.228, 0.0, 0.0], [-1.614, 2.796, 0.0], [0.0, 0.0, 5.137]], "symbols": ["Ga", "N", "Ga", "N"], "positions_A": [[0.0, 1.864, 1.284], [0.0, 1.864, 3.21], [1.614, 0.932, 3.852], [1.614, 0.932, 0.642]]}, "structure_after_relaxing": {"cell_A": [[3.228, 0.0, 0.0], [-1.614, 2.796, 0.0], [0.0, 0.0, 5.146]], "symbols": ["Ga", "N", "Ga", "N"], "positions_A": [[0.0, 1.864, 1.273], [0.0, 1.864, 3.229], [1.614, 0.932, 3.846], [1.614, 0.932, 0.657]]}}, "superlattice_before_relaxing": {"cell_A": [[6.456, 0.0, 0.0], [-3.228, 5.591, 0.0], [0.0, 0.0, 30.58]], "symbols": ["Al", "N", "Ga", "N", "Ga", "N", "Al", "N", "Ga", "N", "Al", "N", "Ga", "N", "Ga", "N", "Ga", "N", "Ga", "N", "Ga", "N", "Al", "N", "Ga", "N", "Ga", "N", "Al", "N", "Al", "N", "Al", "N", "Ga", "N", "Ga", "N", "Al", "N", "Ga", "N", "Ga", "N", "Ga", "N", "Ga", "N", "Ga", "N", "Ga", "N", "Ga", "N", "Ga", "N", "Ga", "N", "Ga", "N", "Ga", "N", "Ga", "N", "Ga", "N", "Ga", "N", "Ga", "N", "Ga", "N", "Ga", "N", "Ga", "N", "Ga", "N", "Ga", "N", "Ga", "N", "Ga", "N", "Ga", "N", "Ga", "N", "Ga", "N", "Ga", "N", "Ga", "N", "Ga", "N"], "positions_A": [[-0.002, 1.861, 1.23], [-0.004, 1.904, 3.139], [1.61, 0.936, 3.751], [1.575, 0.951, 0.626], [-0.001, 1.867, 6.299], [0.001, 1.823, 8.255], [1.611, 0.933, 8.82], [1.615, 0.935, 5.703], [-1.617, 4.659, 1.23], [-1.581, 4.637, 3.193], [0.002, 3.722, 3.762], [0.002, 3.687, 0.666], [-1.609, 4.658, 6.297], [-1.645, 4.681, 8.259], [0.005, 3.727, 8.811], [0.037, 3.745, 5.676], [3.23, 1.865, 1.206], [3.231, 1.866, 3.162], [4.846, 0.932, 3.763], [4.881, 0.948, 0.617], [3.229, 1.862, 6.318], [3.228, 1.86, 8.288], [4.846, 0.927, 8.809], [4.842, 0.893, 5.724], [1.616, 4.661, 1.231], [1.58, 4.64, 3.188], [3.225, 3.728, 3.774], [3.225, 3.733, 0.595], [1.61, 4.658, 6.299], [1.645, 4.681, 8.206], [3.223, 3.732, 8.796], [3.193, 3.744, 5.734], [-0.002, 1.861, 11.325], [-0.004, 1.904, 13.234], [1.61, 0.936, 13.846], [1.575, 0.951, 10.721], [-1.617, 4.659, 11.325], [-1.581, 4.637, 13.288], [0.002, 3.722, 13.858], [0.002, 3.687, 10.761], [3.23, 1.865, 11.301], [3.231, 1.866, 13.257], [4.846, 0.932, 13.858], [4.881, 0.948, 10.712], [1.616, 4.661, 11.327], [1.58, 4.64, 13.283], [3.225, 3.728, 13.869], [3.225, 3.733, 10.69], [-0.0, 1.864, 16.416], [0.0, 1.864, 18.372], [1.614, 0.932, 18.989], [1.614, 0.932, 15.799], [-0.0, 1.864, 21.561], [0.0, 1.864, 23.518], [1.614, 0.932, 24.134], [1.614, 0.932, 20.945], [-0.0, 1.864, 26.707], [0.0, 1.864, 28.663], [1.614, 0.932, 29.28], [1.614, 0.932, 26.091], [-1.614, 4.659, 16.416], [-1.614, 4.659, 18.372], [-0.0, 3.727, 18.989], [-0.0, 3.727, 15.799], [-1.614, 4.659, 21.561], [-1.614, 4.659, 23.518], [-0.0, 3.727, 24.134], [-0.0, 3.727, 20.945], [-1.614, 4.659, 26.707], [-1.614, 4.659, 28.663], [-0.0, 3.727, 29.28], [-0.0, 3.727, 26.091], [3.228, 1.864, 16.416], [3.228, 1.864, 18.372], [4.842, 0.932, 18.989], [4.842, 0.932, 15.799], [3.228, 1.864, 21.561], [3.228, 1.864, 23.518], [4.842, 0.932, 24.134], [4.842, 0.932, 20.945], [3.228, 1.864, 26.707], [3.228, 1.864, 28.663], [4.842, 0.932, 29.28], [4.842, 0.932, 26.091], [1.614, 4.659, 16.416], [1.614, 4.659, 18.372], [3.228, 3.727, 18.989], [3.228, 3.727, 15.799], [1.614, 4.659, 21.561], [1.614, 4.659, 23.518], [3.228, 3.727, 24.134], [3.228, 3.727, 20.945], [1.614, 4.659, 26.707], [1.614, 4.659, 28.663], [3.228, 3.727, 29.28], [3.228, 3.727, 26.091]]}, "superlattice_after_relaxing": {"cell_A": [[6.456, 0.0, 0.0], [-3.228, 5.591, 0.0], [0.0, 0.0, 30.58]], "symbols": ["Al", "N", "Ga", "N", "Ga", "N", "Al", "N", "Ga", "N", "Al", "N", "Ga", "N", "Ga", "N", "Ga", "N", "Ga", "N", "Ga", "N", "Al", "N", "Ga", "N", "Ga", "N", "Al", "N", "Al", "N", "Al", "N", "Ga", "N", "Ga", "N", "Al", "N", "Ga", "N", "Ga", "N", "Ga", "N", "Ga", "N", "Ga", "N", "Ga", "N", "Ga", "N", "Ga", "N", "Ga", "N", "Ga", "N", "Ga", "N", "Ga", "N", "Ga", "N", "Ga", "N", "Ga", "N", "Ga", "N", "Ga", "N", "Ga", "N", "Ga", "N", "Ga", "N", "Ga", "N", "Ga", "N", "Ga", "N", "Ga", "N", "Ga", "N", "Ga", "N", "Ga", "N", "Ga", "N"], "positions_A": [[-0.001, 1.867, 1.24], [-0.002, 1.908, 3.144], [1.609, 0.935, 3.761], [1.576, 0.95, 0.654], [-0.001, 1.866, 6.308], [0.0, 1.824, 8.258], [1.611, 0.933, 8.824], [1.614, 0.934, 5.708], [-1.609, 4.655, 1.24], [-1.578, 4.635, 3.199], [0.003, 3.722, 3.775], [-0.0, 3.683, 0.64], [-1.609, 4.658, 6.307], [-1.645, 4.681, 8.263], [0.005, 3.728, 8.818], [0.037, 3.745, 5.682], [3.23, 1.863, 1.226], [3.231, 1.865, 3.174], [4.847, 0.931, 3.77], [4.881, 0.951, 0.649], [3.23, 1.862, 6.324], [3.228, 1.861, 8.289], [4.846, 0.927, 8.815], [4.842, 0.892, 5.727], [1.609, 4.657, 1.234], [1.577, 4.638, 3.189], [3.225, 3.729, 3.781], [3.229, 3.73, 0.628], [1.61, 4.658, 6.308], [1.646, 4.681, 8.208], [3.223, 3.732, 8.804], [3.192, 3.746, 5.738], [-0.001, 1.861, 11.326], [-0.001, 1.904, 13.228], [1.608, 0.936, 13.856], [1.574, 0.952, 10.718], [-1.618, 4.662, 11.329], [-1.581, 4.64, 13.285], [-0.001, 3.721, 13.852], [0.002, 3.689, 10.763], [3.228, 1.865, 11.305], [3.228, 1.865, 13.256], [4.847, 0.937, 13.859], [4.881, 0.949, 10.712], [1.616, 4.663, 11.334], [1.58, 4.641, 13.288], [3.228, 3.728, 13.87], [3.224, 3.734, 10.693], [-0.0, 1.871, 16.417], [-0.0, 1.867, 18.375], [1.613, 0.931, 18.985], [1.612, 0.934, 15.812], [-0.0, 1.863, 21.555], [-0.0, 1.863, 23.514], [1.615, 0.932, 24.125], [1.613, 0.931, 20.944], [0.0, 1.863, 26.69], [0.001, 1.863, 28.644], [1.609, 0.932, 29.269], [1.615, 0.932, 26.083], [-1.607, 4.656, 16.41], [-1.611, 4.658, 18.371], [-0.0, 3.728, 18.99], [-0.001, 3.724, 15.755], [-1.615, 4.659, 21.556], [-1.615, 4.659, 23.514], [-0.0, 3.727, 24.125], [-0.0, 3.728, 20.947], [-1.613, 4.66, 26.694], [-1.612, 4.661, 28.653], [-0.0, 3.723, 29.26], [-0.0, 3.727, 26.083], [3.227, 1.863, 16.424], [3.228, 1.863, 18.379], [4.842, 0.931, 18.985], [4.843, 0.934, 15.814], [3.228, 1.864, 21.553], [3.228, 1.864, 23.512], [4.841, 0.932, 24.125], [4.842, 0.931, 20.943], [3.228, 1.862, 26.697], [3.228, 1.86, 28.657], [4.847, 0.933, 29.266], [4.841, 0.932, 26.083], [1.606, 4.656, 16.41], [1.61, 4.658, 18.37], [3.228, 3.729, 18.982], [3.228, 3.727, 15.821], [1.615, 4.659, 21.556], [1.615, 4.659, 23.514], [3.228, 3.727, 24.128], [3.228, 3.728, 20.941], [1.613, 4.66, 26.695], [1.612, 4.66, 28.653], [3.228, 3.728, 29.255], [3.228, 3.727, 26.087]]}, "run_times": ["r²SCAN+rVV10 relaxation of a strained layer in VASP, 2 runs (4 to 32 atoms): 114 to 1,096 s each on 16 vCPUs (AMD EPYC).", "r²SCAN and HSE06 levels of a strained layer in VASP, 2 runs (4 to 32 atoms): 253 to 1,923 s each on 16 vCPUs (AMD EPYC, Intel Xeon).", "r²SCAN levels of a strained layer, without and with spin–orbit coupling, in VASP, 2 runs (4 to 32 atoms): 70 to 1,012 s each on 16 vCPUs (AMD EPYC).", "r²SCAN relaxation of the superlattice in VASP, 2 runs (96 atoms): 1,048 to 1,049 s each on 60 vCPUs (AMD EPYC, Intel Xeon)."]}